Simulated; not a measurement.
{"formula": "Gd3InS6", "space_group": "Pnnm", "property": "orbital make-up of the electronic states", "method": {"name": "r²SCAN, with Löwdin's projections of the states", "program": "our DFT code", "known_error": "In our tests on 61 crystals, our DFT code and VASP agreed within 0.05 eV on a centre and 1 point on a share nine times in ten, but another choice of orbitals often changes a share by 10 to 60% of itself, and typically moves a centre by 0.1 eV, or by 0.3 for an early metal's d and 0.7 for a metal's p."}, "notes": ["Our DFT code projects the states on free atoms' orbitals, made orthogonal by Löwdin's method, and our own script averages over energy, so counts and shares are approximate.", "A shell's centre is the mean energy of the middle 80% of its filled states, over all its element's atoms, and its marks are the means around their 10% and 90% points. Its count includes its share of the bonds, so a formally empty shell has one too.", "r²SCAN puts Gd's filled 4f states about 3 eV too high, and its empty ones too low.", "Energies are from the valence-band top, and states are counted down to −12 eV, or −17 for Gd 5d, In 5s, In 5p and S 3p. A shell may have gaps between its marks, so its centre is a mean and needn't be a level. Weight in a distant band can pull a mark far out, and the centre too.", "The shares of the highest filled and the lowest empty state are means over any states that are degenerate with them. Those within 0.3 eV can differ, since a flatter band nearby can outweigh that state.", "The rest of the states lies in shells that aren't named, such as most elements' outer s, or in no orbital, as between the atoms. Most metals' empty p shells aren't projected on, so their neighbours' counts and shares take in part of that weight.", "The d shell of Gd is wide enough to take in part of the neighbours' states, so its weight in the filled states can be too high.", "These states are calculated without spin–orbit coupling, which would split Gd 4f and In 5p.", "The remaining notes are on the crystal's structure and ground state.", "The gap in r²SCAN is typically 20 to 30% too narrow, by our tests.", "r²SCAN can choose the wrong magnetic order, or give one to a crystal that really has none."], "structure": {"cell": {"a": 13.612, "b": 16.55, "c": 3.884}, "sites": [["Gd", "4g", 0.2481, 0.1068, 0], ["Gd", "4g", 0.311, 0.8541, 0], ["Gd", "4g", 0.4602, 0.2764, 0], ["In", "2a", 0, 0, 0], ["In", "2c", 0, 0.5, 0], ["S", "4g", 0.1116, 0.2535, 0], ["S", "4g", 0.1122, 0.8837, 0], ["S", "4g", 0.1823, 0.713, 0], ["S", "4g", 0.1908, 0.4798, 0], ["S", "4g", 0.4048, 0.585, 0], ["S", "4g", 0.4799, 0.1042, 0]], "relaxed_in": "r²SCAN", "starting_structure": "a calculated one from the Materials Project"}, "values": {"filled_shells": {"Gd 5d": {"electrons_per_atom": 1.8, "centre_eV": null, "lower_mark_eV": null, "upper_mark_eV": -1.0}, "Gd 4f": {"electrons_per_atom": 7.1, "centre_eV": -4.53, "lower_mark_eV": -4.7, "upper_mark_eV": -4.3}, "In 5s": {"electrons_per_atom": 0.9, "centre_eV": -6.13, "lower_mark_eV": -12.6, "upper_mark_eV": -2.8}, "In 5p": {"electrons_per_atom": 1.6, "centre_eV": null, "lower_mark_eV": null, "upper_mark_eV": -1.6}, "S 3p": {"electrons_per_atom": 4.7, "centre_eV": -2.18, "lower_mark_eV": -4.1, "upper_mark_eV": -0.7}}, "shares_within_0.3_eV_of_the_valence_band_top_percent": {"S 3p": 90, "Gd 5d": 4, "Gd 4f": 2, "In 5p": 1, "the rest": 3}, "shares_within_0.3_eV_of_the_conduction_band_bottom_percent": {"Gd 5d": 75, "S 3p": 9, "Gd 4f": 8, "In 5s": 1, "the rest": 6}, "shares_of_the_highest_filled_state_percent": {"S 3p": 92, "Gd 4f": 3, "Gd 5d": 2, "the rest": 3}, "shares_of_the_lowest_empty_state_percent": {"Gd 5d": 81, "S 3p": 8, "Gd 4f": 3, "In 5s": 1, "the rest": 7}}, "ground_state": {"method": "r²SCAN", "program": "our DFT code", "energy_above_hull_meV_per_atom": 0, "magnetic_order": "antiferromagnetic"}, "notes_on_the_results": {"notes": ["Part of Gd 5d lies far down, among the s bands, which pull its lower mark down to −11.8 eV, and can pull its centre too, which comes out at −3.56 eV, so neither is given as a value.", "Part of In 5p lies far down, among the s bands, which pull its lower mark down to −12.4 eV, and can pull its centre too, which comes out at −6.16 eV, so neither is given as a value."]}, "run_times": {"this_property": ["Our DFT code, r²SCAN single point with density of states (40 atoms, 63 k-points, 224-point k-mesh for the density of states, spin-polarised): 26 min on 16 vCPUs (AMD EPYC)."]}}